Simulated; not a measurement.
{"formula": "LiLaP4O12", "space_group": "C2/c", "property": "relaxed structure and formation energy", "method": {"name": "r²SCAN", "program": "dft", "known_error": "On oxides and halides in our tests, it missed measured formation enthalpies by 0.07 eV per atom and volumes by 1% on average. Its competing phases and elements may have used any of our builds. Put on one zero, their energies agreed within 0.13 meV per atom in nine of ten, but about one magnetic run in fifty ended in another state."}, "notes": ["A learned potential took the relaxation's first steps, and DFT finished it. No distortion of lower symmetry was looked for, except any that an order of spins or orbitals brings, so the crystal may be unstable against one.", "The hull is built from a list of measured and predicted phases of these elements, in the same method. Most of those were relaxed by a learned potential and then loosely by DFT, which in a few left the potential's cell as it was.", "A label such as P1 counts that element's sites, in the structure's order.", "The formation energy is relative to bcc Li, double hcp La, black P (measured enthalpies usually start from red P or else from white P, which lies higher) and O₂ molecules.", "Our list of phases has no other structure of this formula, so none was compared.", "The gap in r²SCAN is typically 20 to 30% too narrow, by our tests."], "structure": {"cell": {"a": 16.601, "b": 7.11, "c": 9.929, "beta": 126.52}, "sites": [["Li", "4e", 0, 0.1987, 0.25], ["La", "4e", 0, 0.6968, 0.25], ["P", "8f", 0.1389, 0.0618, 0.1658], ["P", "8f", 0.15, 0.3353, 0.5965], ["O", "8f", 0.0657, 0.0089, 0.2012], ["O", "8f", 0.076, 0.3926, 0.4177], ["O", "8f", 0.115, 0.2237, 0.0529], ["O", "8f", 0.1312, 0.3834, 0.7211], ["O", "8f", 0.1622, 0.1121, 0.5927], ["O", "8f", 0.2431, 0.093, 0.346]], "relaxed_in": "r²SCAN", "before_relaxation": {"source": "a measured one from the Crystallography Open Database", "space_group": "C2/c", "cell": {"a": 16.355, "b": 7.04, "c": 9.678, "beta": 126.14}, "sites": [["Li", "4e", 0, 0.2053, 0.25], ["La", "4e", 0, 0.7011, 0.25], ["P", "8f", 0.1384, 0.0553, 0.1627], ["P", "8f", 0.1482, 0.3446, 0.5968], ["O", "8f", 0.0653, 0.0043, 0.2024], ["O", "8f", 0.073, 0.4071, 0.4164], ["O", "8f", 0.1142, 0.2185, 0.0475], ["O", "8f", 0.1298, 0.3851, 0.7263], ["O", "8f", 0.1589, 0.1218, 0.585], ["O", "8f", 0.2442, 0.0831, 0.344]]}}, "values": {"formation_energy_eV_per_atom": -2.676, "energy_above_hull_meV_per_atom": 0, "cohesive_energy_eV_per_atom": 5.63, "band_gap_eV": 6.2, "gap_is_direct": false, "least_direct_gap_eV": 6.21, "density_g_per_cm3": 3.26, "volume_Å3_per_atom": 13.08, "magnetic_order": "none", "dimensions_of_bonding": 3, "is_polar": false, "nearest_neighbours_Å": {"P–O": 1.49, "Li–O": 1.94, "La–O": 2.43}, "neighbours": {"Li": "4 O (2 at 1.94 and 2 at 1.97 Å) [LiO₄ tetrahedron, angles 89 to 122°]", "La": "8 O at 2.43 to 2.64 Å", "P1 and P2": "4 O at 1.49 to 1.60 Å", "O1 and O2": "1 P at 1.49 to 1.50 Å, 1 Li at 1.94 to 1.97 Å and 1 La at 2.56 to 2.64 Å", "O3 and O4": "1 P at 1.49 Å and 1 La at 2.43 to 2.49 Å", "O5 and O6": "2 P at 1.59 to 1.60 Å (133 to 134° apart)"}, "shortest_distances_of_other_pairs_Å": {"Li–La": 3.54}, "lowest_mixture_of_other_formulas": [{"formula": "LaP3O9", "space_group": "C222_1", "share_of_atoms": 0.722, "formation_energy_eV_per_atom": -2.729, "structure_is_from": "the Materials Project"}, {"formula": "LiPO3", "space_group": "P2/c", "share_of_atoms": 0.278, "formation_energy_eV_per_atom": -2.458}], "energy_above_that_mixture_meV_per_atom": -22}, "measured": ["Measured at 298 K: a = 16.355 Å, b = 7.040 Å, c = 9.678 Å and β = 126.14° (Boujelbene and Mhiri, X-ray Structure Analysis Online, 2011; COD 1551731). The relaxed volume is 4.7% larger. In the measured cell, the relaxed fractional coordinates put every atom within 0.12 Å of its measured place.", "Measured: volume 12.50 Å³/atom (298 K, diffraction)."], "notes_on_the_results": {"notes": ["Through its 4 O, Li shares edges with 2 La, and corners with 4 P. Through its 8 O, La shares edges with 2 Li, and corners with 8 P. Through its 4 O, each P shares corners with 1 Li, 2 La and 2 P (P–O–P 133 to 134°).", "The relaxed crystal is itself among the listed phases, one from the Materials Project, and the Materials Project or the COD lists a sample in its space group.", "No moments survive from a start with parallel spins.", "The band gap is indirect, from a point near k = (0.08, 0.03, −0.31) to the zone-boundary point k = (0.5, 0.5, 0). The least direct gap lies at a point near k = (0.08, 0.03, −0.31). Here k is in the reciprocal axes of the conventional cell."]}, "run_times": {"relaxation_and_ground_state": ["The learned potential PET-MAD, first guess at the structure, which DFT may not use (36 atoms): 13 s on 4 vCPUs (AMD EPYC).", "r²SCAN single point, 2 runs (36 atoms): 13 s (24 k-points, spin-polarised) and 16 s (96 k-points) on 16 vCPUs (AMD EPYC).", "r²SCAN relaxation (36 atoms, 24 k-points, 8 steps): 16 s on 16 vCPUs (AMD EPYC).", "r²SCAN single point with band energies, 2 runs (36 atoms, 24 k-points): 13 s (bands at 30 k-points) and 23 s (bands at 68 k-points) on 16 vCPUs (AMD EPYC).", "Together these used 22 vCPU-minutes."]}}